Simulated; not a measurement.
{"material": "amorphous SiO₂/largely crystalline HfO₂ with an oxide layer of 75% Rb and 25% Y", "family": "dipole layers between amorphous silica and largely crystalline hafnia", "design": {"dopant": "Rb", "codopant": "Y", "share": 25}, "added_cations_1e14_per_cm2": {"Rb": 5.44, "Y": 1.81}, "method": "Learned potentials made this structure. NEP89 quenched the two films, and PET-MAD relaxed them, and then, with every mass set to 25 u, melted the middle of the stack at 5000 K, held it at 3200 K for 4.5 ps, cooled it to 1400 K in 9 ps and then to 100 K, and relaxed it. r²SCAN at 500 eV (PAW, Γ point, dipole correction) then relaxed it for up to 12 steps, towards 0.12 eV/Å. Atoms tagged 0 stayed where the potentials put them, and those tagged 2 moved as one body. The undoped stacks' and crystalline oxides' values were calculated beforehand in the DFT code, with the same PAW files. A threshold shift is the vacuum step of a blank, which is the same stack with a layer of HfO₂, less this stack's.", "check_against_measurements": "This method missed its check: for six elements, differences between mean shifts were 0.32 V off, where 0.25 was allowed and predicting no change gives 0.44. That supports a large change's direction, and not its size. The other quantities are unchecked. No measured shift was compared for Rb. Measured with Y alone, in other stacks: −0.14 V for 0.1 nm of its oxide, and −0.22 V for 0.7 nm (Zheng et al., IEEE Transactions on Electron Devices, 2022).", "limits": "There is no silicon channel, gate metal or fixed charge, and the layer was put at the interface by hand. The potentials have no explicit long-range electrostatics. PET-MAD's energies favour large dipoles more than r²SCAN's do, so it probably exaggerates differences between layers. The slab's free faces can set its gap. The melt's height is fixed by an assumed volume for each oxide, which the added thickness mostly repeats.", "note": "This is one small glass. Its step scatters from glass to glass by 0.6 to 1.2 V, depending on the layer, so only the mean of many is a prediction. A state's shares are as the DFT code divides it among the atoms, and another division would give other shares.", "zero_of_the_shifts": "The blank only adds HfO₂ to HfO₂, which should shift nothing, yet its vacuum step lies 0.26 ± 0.05 V from that of the stack with no layer, for an unknown cause. So the zero of these shifts is unsure by about that much, and those from the blank were mostly more negative than the measured ones.", "threshold_shift_of_all_cells_V": {"mean": -1.668, "standard_error": 0.107, "cells": 122, "mean_from_the_stack_with_no_layer": -1.406}, "r2SCAN": {"vacuum_step_hafnia_less_silica_eV": -0.251, "slab_gap_eV": 3.803, "highest_filled_state_shares": {"O": 0.94, "Si": 0.05, "Hf": 0.0, "Rb": 0.01, "Y": 0.0}, "lowest_empty_state_shares": {"O": 0.61, "Si": 0.37, "Hf": 0.0, "Rb": 0.01, "Y": 0.0}, "threshold_shift_V": -1.368, "largest_force_left_eV_per_angstrom": 0.307, "dopants": {"Rb": {"effective_coordination_number": 6.52, "oxygen_bond_angstrom": 2.964, "share_of_its_oxygens_on_Si": 0.77, "share_of_its_oxygens_on_Hf": 0.35}, "Y": {"effective_coordination_number": 5.09, "oxygen_bond_angstrom": 2.245, "share_of_its_oxygens_on_Si": 0.45, "share_of_its_oxygens_on_Hf": 0.73}}, "Si_O_Si_bridges": 43, "oxygens_on_one_Si": 10, "O_O_bonds": 0}, "structure_from_the_learned_potentials": {"cell_angstrom": [10.5, 10.5, 29.0], "elements": "O O O O O O Si Si O Si Si O Si Si O O O Si O O O O O Si O Si O O O O O O Si O O Si Si Si O Si O O O O Si O O O Si O O Si Si Si O Si O O O Si O Si O O O Si O O O Si O O O Hf O Hf O O Hf O O O O O Hf Hf O O O O O O Hf O Hf O O O O Hf O O O O O O Hf Hf Hf Hf O O Hf O O O Hf Hf O O O Hf O O O Hf Hf Hf O Hf O O O Hf Hf O O Hf O O O O O Hf Rb Rb O Rb Rb O Y Rb O O O Y O Rb", "tags": "01001011010111000000111110000110010111011001010100001110001000111111111121122112221212221211211211112221111212112222212221212222212112111211211111111111111111", "positions_angstrom": [[6.141, 8.973, 7.302], [8.018, 3.465, 10.634], [9.391, 1.949, 9.062], [10.166, 5.298, 6.256], [0.981, 7.7, 9.785], [6.963, 2.756, 8.415], [8.368, 3.179, 9.104], [9.168, 0.799, 12.568], [1.742, 6.793, 5.484], [4.498, 8.713, 10.508], [8.683, 5.002, 6.862], [8.244, 2.084, 12.87], [3.173, 5.188, 14.93], [4.684, 4.251, 12.235], [5.403, 3.307, 6.457], [3.148, 7.397, 7.661], [1.824, 9.548, 7.985], [3.17, 6.574, 6.256], [3.683, 3.306, 8.435], [4.172, 9.455, 9.051], [5.383, 9.528, 11.515], [7.459, 3.295, 14.982], [9.836, 5.412, 10.99], [2.783, 3.3, 9.843], [5.365, 7.483, 9.85], [0.199, 6.823, 6.006], [8.494, 9.266, 6.578], [4.538, 7.1, 5.528], [6.724, 8.22, 5.007], [2.034, 1.935, 10.404], [0.86, 3.606, 12.076], [7.877, 6.436, 6.641], [0.592, 8.653, 8.572], [1.656, 4.466, 9.766], [10.077, 9.801, 9.056], [9.039, 0.393, 9.545], [1.547, 7.754, 11.334], [8.375, 9.602, 15.234], [7.638, 0.006, 8.816], [8.308, 4.967, 11.179], [8.906, 10.216, 13.744], [3.407, 5.007, 6.508], [8.854, 4.558, 8.436], [1.722, 6.155, 11.76], [5.357, 8.448, 5.945], [7.913, 4.803, 12.761], [4.016, 9.436, 6.287], [5.851, 3.208, 12.755], [8.147, 7.855, 5.796], [7.968, 3.675, 6.177], [6.979, 1.038, 6.469], [7.304, 10.127, 7.29], [1.478, 2.089, 11.993], [5.816, 5.981, 9.831], [7.517, 0.328, 15.956], [4.506, 4.257, 7.423], [0.11, 7.644, 7.408], [5.345, 5.358, 8.337], [8.636, 0.257, 11.107], [3.329, 9.028, 7.736], [9.567, 7.525, 5.028], [6.842, 2.643, 6.805], [5.274, 5.35, 11.219], [9.697, 9.274, 16.141], [3.103, 8.258, 11.204], [7.377, 3.344, 13.395], [3.756, 3.467, 11.158], [4.057, 4.911, 13.55], [7.426, 5.954, 10.216], [0.889, 4.939, 11.162], [0.565, 8.501, 12.281], [0.209, 1.112, 12.268], [10.394, 3.774, 23.991], [3.439, 0.364, 17.773], [0.09, 7.911, 19.489], [10.392, 10.464, 22.466], [5.143, 9.346, 22.179], [4.425, 9.146, 17.32], [5.144, 6.419, 19.825], [5.142, 6.624, 21.979], [5.143, 4.095, 22.169], [6.891, 3.775, 23.989], [10.333, 2.029, 15.413], [8.642, 9.35, 22.173], [8.739, 4.264, 19.383], [6.893, 5.213, 22.46], [10.395, 6.58, 23.931], [10.39, 1.331, 23.943], [7.004, 5.459, 20.348], [1.642, 9.345, 22.174], [10.329, 5.374, 20.35], [3.305, 5.283, 20.347], [1.642, 7.872, 23.563], [10.128, 2.7, 19.859], [3.432, 4.295, 18.121], [8.644, 4.1, 22.177], [8.748, 3.663, 17.516], [3.456, 0.909, 20.07], [8.603, 6.113, 18.397], [5.451, 1.88, 19.923], [5.15, 1.374, 21.982], [8.643, 6.627, 21.977], [3.39, 9.02, 23.993], [6.851, 0.227, 20.277], [1.518, 8.424, 17.159], [2.284, 2.695, 18.348], [3.23, 7.491, 17.335], [1.643, 2.626, 23.568], [8.478, 7.347, 19.829], [5.142, 7.874, 23.566], [10.439, 0.143, 20.376], [1.666, 4.71, 14.736], [10.395, 5.211, 22.46], [3.393, 6.578, 23.935], [1.647, 6.622, 21.977], [10.391, 9.022, 23.99], [3.393, 10.459, 22.465], [10.446, 9.447, 18.03], [6.892, 6.581, 23.934], [6.893, 9.023, 23.992], [8.644, 1.379, 21.982], [1.402, 1.629, 19.85], [1.645, 4.092, 22.173], [1.976, 5.775, 18.029], [3.394, 3.772, 23.99], [3.394, 5.21, 22.46], [8.642, 7.877, 23.562], [5.144, 2.627, 23.564], [3.395, 1.33, 23.934], [8.699, 1.098, 19.842], [1.639, 1.372, 21.985], [3.298, 7.687, 19.469], [3.145, 0.968, 16.006], [6.893, 10.465, 22.467], [8.666, 2.115, 16.306], [8.545, 9.133, 18.842], [3.424, 6.691, 15.462], [8.643, 2.626, 23.568], [4.934, 3.602, 19.187], [9.177, 0.893, 17.927], [6.897, 1.332, 23.942], [7.414, 2.714, 19.822], [1.468, 0.25, 18.37], [1.579, 6.586, 19.849], [5.543, 1.338, 10.378], [10.24, 6.173, 16.034], [4.71, 6.032, 17.924], [7.897, 8.135, 12.124], [5.124, 0.152, 14.071], [3.688, 4.086, 16.092], [6.577, 9.642, 17.992], [6.651, 5.787, 16.004], [7.426, 8.343, 15.086], [6.432, 7.902, 19.456], [2.483, 1.833, 13.206], [1.888, 2.56, 15.21], [5.368, 0.993, 18.132], [1.473, 9.544, 14.437]]}, "structure_after_r2SCAN": {"cell_angstrom": [10.5, 10.5, 29.0], "elements": "O O O O O O Si Si O Si Si O Si Si O O O Si O O O O O Si O Si O O O O O O Si O O Si Si Si O Si O O O O Si O O O Si O O Si Si Si O Si O O O Si O Si O O O Si O O O Si O O O Hf O Hf O O Hf O O O O O Hf Hf O O O O O O Hf O Hf O O O O Hf O O O O O O Hf Hf Hf Hf O O Hf O O O Hf Hf O O O Hf O O O Hf Hf Hf O Hf O O O Hf Hf O O Hf O O O O O Hf Rb Rb O Rb Rb O Y Rb O O O Y O Rb", "tags": "01001011010111000000111110000110010111011001010100001110001000111111111121122112221212221211211211112221111212112222212221212222212112111211211111111111111111", "positions_angstrom": [[6.141, 8.973, 7.302], [8.026, 3.6, 10.593], [9.391, 1.949, 9.062], [10.166, 5.298, 6.256], [0.978, 7.738, 9.803], [6.963, 2.756, 8.415], [8.371, 3.183, 9.103], [9.216, 0.974, 12.494], [1.742, 6.793, 5.484], [4.422, 8.753, 10.552], [8.683, 5.002, 6.862], [8.334, 2.281, 12.815], [3.306, 5.559, 14.675], [4.77, 4.329, 12.157], [5.403, 3.307, 6.457], [3.148, 7.397, 7.661], [1.824, 9.548, 7.985], [3.17, 6.574, 6.256], [3.683, 3.306, 8.435], [4.172, 9.455, 9.051], [5.384, 9.558, 11.498], [7.516, 3.625, 14.861], [9.853, 5.559, 10.87], [2.774, 3.376, 9.827], [5.113, 7.385, 9.981], [0.199, 6.823, 6.006], [8.494, 9.266, 6.578], [4.538, 7.1, 5.528], [6.724, 8.22, 5.007], [2.073, 2.013, 10.418], [0.769, 3.7, 11.976], [7.877, 6.436, 6.641], [0.592, 8.653, 8.572], [1.632, 4.521, 9.676], [10.077, 9.801, 9.056], [9.042, 0.402, 9.53], [1.498, 7.793, 11.367], [8.678, 10.048, 15.206], [7.638, 0.006, 8.816], [8.313, 5.142, 11.038], [8.92, 10.34, 13.596], [3.407, 5.007, 6.508], [8.854, 4.558, 8.436], [1.786, 6.193, 11.674], [5.357, 8.448, 5.945], [7.908, 5.01, 12.623], [4.016, 9.436, 6.287], [5.88, 3.261, 12.744], [8.147, 7.855, 5.796], [7.968, 3.675, 6.177], [6.979, 1.038, 6.469], [7.304, 10.127, 7.29], [1.492, 2.236, 11.998], [5.85, 6.023, 9.774], [7.865, 0.85, 15.788], [4.506, 4.257, 7.423], [0.11, 7.644, 7.408], [5.345, 5.358, 8.337], [8.628, 0.367, 11.083], [3.329, 9.028, 7.736], [9.567, 7.525, 5.028], [6.842, 2.643, 6.805], [5.585, 5.141, 11.066], [10.12, 9.805, 15.916], [2.99, 8.48, 11.279], [7.427, 3.546, 13.288], [3.705, 3.648, 11.148], [4.243, 5.241, 13.342], [7.479, 6.179, 10.057], [0.882, 5.026, 11.069], [0.458, 8.411, 12.355], [0.274, 1.172, 12.191], [10.638, 4.429, 23.645], [3.604, 0.511, 17.54], [0.419, 8.587, 19.142], [10.636, 11.119, 22.12], [5.386, 10.001, 21.832], [4.82, 9.479, 16.745], [5.427, 7.12, 19.517], [5.386, 7.279, 21.633], [5.387, 4.75, 21.823], [7.134, 4.43, 23.643], [10.485, 2.443, 15.034], [8.886, 10.004, 21.827], [8.98, 4.864, 19.037], [7.136, 5.868, 22.113], [10.638, 7.235, 23.585], [10.634, 1.986, 23.597], [7.22, 6.028, 20.0], [1.885, 10.0, 21.828], [10.564, 6.086, 20.001], [3.569, 5.914, 19.974], [1.885, 8.527, 23.217], [10.302, 3.347, 19.633], [3.648, 4.901, 17.921], [8.887, 4.754, 21.831], [9.176, 4.34, 17.151], [3.642, 1.406, 19.712], [8.852, 6.76, 18.065], [5.65, 2.286, 19.518], [5.394, 2.028, 21.636], [8.886, 7.282, 21.63], [3.633, 9.675, 23.647], [7.114, 0.828, 20.032], [2.138, 9.378, 17.031], [2.226, 3.598, 18.102], [3.555, 7.956, 16.911], [1.886, 3.28, 23.222], [8.834, 7.98, 19.504], [5.385, 8.528, 23.22], [10.717, 0.774, 20.013], [1.829, 5.0, 14.495], [10.638, 5.866, 22.114], [3.637, 7.233, 23.589], [1.89, 7.277, 21.631], [10.634, 9.677, 23.644], [3.636, 11.114, 22.119], [10.757, 10.184, 17.81], [7.135, 7.236, 23.588], [7.136, 9.678, 23.646], [8.887, 2.034, 21.636], [1.605, 2.343, 19.514], [1.888, 4.747, 21.827], [2.211, 6.493, 17.686], [3.637, 4.427, 23.644], [3.637, 5.865, 22.114], [8.885, 8.532, 23.215], [5.388, 3.282, 23.218], [3.639, 1.985, 23.588], [8.907, 1.69, 19.523], [1.882, 2.027, 21.639], [3.631, 8.359, 19.124], [3.449, 1.416, 15.899], [7.136, 11.12, 22.121], [8.946, 2.675, 16.099], [8.843, 9.803, 18.558], [3.433, 7.135, 15.055], [8.886, 3.281, 23.222], [5.095, 3.994, 18.812], [9.584, 1.527, 17.649], [7.14, 1.987, 23.596], [7.632, 3.259, 19.247], [1.666, 1.128, 17.956], [1.875, 7.264, 19.512], [5.483, 1.391, 10.384], [10.528, 6.707, 15.723], [4.987, 6.594, 17.627], [7.91, 8.243, 12.15], [5.355, 0.52, 14.105], [3.893, 4.614, 15.904], [6.855, 9.991, 17.514], [6.99, 6.112, 15.887], [7.678, 8.834, 15.506], [6.763, 8.509, 19.173], [2.514, 2.078, 13.204], [2.049, 2.94, 15.267], [5.545, 1.22, 17.86], [1.833, 9.875, 14.086]]}, "run_times": ["melt and quench of 2 cells with the learned potential PET-MAD, 64 runs (158 atoms): 3,027 to 5,849 s each on 4 vCPUs (AMD EPYC).", "r²SCAN relaxation, 123 runs (158 atoms): 144 to 1,060 s each on 16 vCPUs (AMD EPYC, Intel Xeon).", "HSE06 single point, 4 runs (158 atoms): 428 to 952 s each on 16 vCPUs (AMD EPYC, Intel Xeon)."]}